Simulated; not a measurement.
{"material": "amorphous SiO₂/largely crystalline HfO₂ with an oxide layer of 75% W and 25% Lu", "family": "dipole layers between amorphous silica and largely crystalline hafnia", "design": {"dopant": "Lu", "codopant": "W", "share": 75}, "added_cations_1e14_per_cm2": {"Lu": 1.81, "W": 5.44}, "method": "Learned potentials made this structure. NEP89 quenched the two films, and PET-MAD relaxed them, and then, with every mass set to 25 u, melted the middle of the stack at 5000 K, held it at 3200 K for 4.5 ps, cooled it to 1400 K in 9 ps and then to 100 K, and relaxed it. r²SCAN at 500 eV (PAW, Γ point, dipole correction) then relaxed it for up to 12 steps, towards 0.12 eV/Å. Atoms tagged 0 stayed where the potentials put them, and those tagged 2 moved as one body. The undoped stacks' and crystalline oxides' values were calculated beforehand in the DFT code, with the same PAW files. A threshold shift is the vacuum step of a blank, which is the same stack with a layer of HfO₂, less this stack's.", "check_against_measurements": "This method missed its check: for six elements, differences between mean shifts were 0.32 V off, where 0.25 was allowed and predicting no change gives 0.44. That supports a large change's direction, and not its size. The other quantities are unchecked. No measured shift was compared for Lu. No measured shift was compared for W.", "limits": "There is no silicon channel, gate metal or fixed charge, and the layer was put at the interface by hand. The potentials have no explicit long-range electrostatics. PET-MAD's energies favour large dipoles more than r²SCAN's do, so it probably exaggerates differences between layers. The slab's free faces can set its gap. The melt's height is fixed by an assumed volume for each oxide, which the added thickness mostly repeats.", "note": "This is one small glass. Its step scatters from glass to glass by 0.6 to 1.2 V, depending on the layer, so only the mean of many is a prediction. A state's shares are as the DFT code divides it among the atoms, and another division would give other shares.", "zero_of_the_shifts": "The blank only adds HfO₂ to HfO₂, which should shift nothing, yet its vacuum step lies 0.26 ± 0.05 V from that of the stack with no layer, for an unknown cause. So the zero of these shifts is unsure by about that much, and those from the blank were mostly more negative than the measured ones. This layer's mean shift is negative from the blank and positive from the stack with no layer, so the calculation doesn't show which way it moves a threshold.", "threshold_shift_of_all_cells_V": {"mean": -0.038, "standard_error": 0.074, "cells": 126, "mean_from_the_stack_with_no_layer": 0.243}, "r2SCAN": {"vacuum_step_hafnia_less_silica_eV": -2.198, "slab_gap_eV": 2.689, "highest_filled_state_shares": {"Si": 0.04, "O": 0.9, "Hf": 0.0, "W": 0.0, "Lu": 0.06}, "lowest_empty_state_shares": {"Si": 0.01, "O": 0.38, "Hf": 0.02, "W": 0.59, "Lu": 0.01}, "threshold_shift_V": 0.366, "largest_force_left_eV_per_angstrom": 0.114, "dopants": {"Lu": {"effective_coordination_number": 5.05, "oxygen_bond_angstrom": 2.175, "share_of_its_oxygens_on_Si": 0.17, "share_of_its_oxygens_on_Hf": 0.58}, "W": {"effective_coordination_number": 4.46, "oxygen_bond_angstrom": 1.836, "share_of_its_oxygens_on_Si": 0.12, "share_of_its_oxygens_on_Hf": 0.52}}, "Si_O_Si_bridges": 45, "oxygens_on_one_Si": 6, "O_O_bonds": 0}, "structure_from_the_learned_potentials": {"cell_angstrom": [10.5, 10.5, 31.0], "elements": "Si O O O O Si O Si O O O O O O O O Si O O O O Si Si O Si Si Si Si O O O O O O O O O Si O O O Si Si O O O Si O Si Si Si Si O O Si O O O O O O O Si Si O O Si Si O Si O O Hf O O O Hf O O Hf O Hf Hf Hf O O O Hf Hf Hf O O O O O O O O O O O Hf O Hf Hf O O O Hf Hf O Hf O Hf O O O O O Hf Hf O O O O O Hf O O O O Hf Hf O Hf O O O O O O O Hf Hf W O O O O O O O O O O O Lu O O O W O Lu O W W O O O W O O W", "tags": "11111001100110100000000001110111011111111100100110011011011010110000000121211111112121121212121212212222112111111121222221222111221221112222122211111111111111111111111111111", "positions_angstrom": [[1.604, 9.451, 11.548], [6.054, 4.204, 11.769], [8.566, 10.228, 13.337], [6.628, 8.597, 15.061], [2.678, 9.89, 12.656], [8.188, 0.898, 7.106], [1.486, 5.811, 5.457], [5.35, 5.231, 12.798], [8.691, 7.651, 12.934], [5.612, 6.841, 7.454], [10.018, 4.666, 8.716], [8.09, 3.383, 10.078], [9.706, 5.039, 13.411], [2.063, 1.444, 8.077], [8.706, 9.15, 10.742], [3.98, 1.221, 6.128], [5.26, 0.381, 6.699], [0.76, 6.857, 7.772], [5.217, 0.581, 8.3], [10.128, 4.132, 6.21], [8.543, 2.496, 7.433], [6.962, 6.324, 8.252], [1.515, 7.2, 6.366], [6.756, 0.891, 6.294], [4.861, 9.972, 9.408], [1.554, 6.582, 11.207], [9.414, 2.503, 10.549], [8.548, 1.36, 13.135], [9.312, 0.175, 6.132], [4.078, 4.472, 13.466], [8.107, 5.669, 11.417], [2.263, 6.021, 12.512], [3.102, 7.544, 6.58], [10.466, 6.628, 11.42], [7.209, 1.975, 13.687], [4.423, 1.288, 13.136], [6.252, 9.379, 9.996], [10.468, 3.608, 13.088], [1.487, 0.042, 10.367], [10.287, 1.738, 9.411], [6.44, 5.42, 9.492], [4.153, 10.474, 12.33], [1.259, 4.335, 6.17], [4.125, 8.691, 8.715], [1.786, 5.626, 9.942], [7.865, 5.227, 7.387], [2.407, 1.551, 6.447], [0.234, 9.278, 12.349], [9.247, 6.217, 12.381], [0.943, 5.465, 8.593], [9.067, 4.085, 7.465], [7.741, 9.166, 9.443], [9.799, 2.275, 13.733], [0.387, 9.993, 7.996], [9.137, 9.102, 12.315], [5.364, 3.604, 15.902], [1.448, 0.438, 5.751], [8.743, 1.407, 11.514], [0.808, 1.394, 19.563], [7.754, 7.709, 8.685], [10.402, 3.432, 11.459], [8.077, 10.421, 8.451], [7.191, 4.604, 10.663], [2.533, 4.992, 13.72], [0.643, 8.482, 5.814], [5.111, 9.277, 6.375], [0.287, 9.986, 6.373], [4.492, 8.036, 7.258], [2.027, 2.975, 5.713], [0.948, 0.635, 8.997], [1.867, 4.512, 7.674], [1.499, 3.744, 13.598], [8.48, 9.679, 24.004], [0.227, 2.814, 17.525], [4.599, 9.672, 25.491], [6.586, 4.148, 21.017], [3.609, 10.385, 17.741], [8.823, 7.155, 15.57], [4.829, 10.44, 15.916], [3.255, 6.607, 16.675], [6.524, 3.418, 18.405], [9.665, 7.976, 21.465], [0.645, 0.918, 25.101], [4.345, 7.916, 21.362], [7.364, 0.93, 23.721], [1.826, 6.341, 18.094], [5.748, 9.378, 21.14], [5.896, 0.925, 25.115], [2.401, 2.553, 20.246], [3.237, 6.163, 24.01], [3.355, 9.653, 21.989], [1.79, 9.665, 25.529], [1.148, 4.21, 19.656], [4.599, 6.167, 25.492], [3.416, 6.103, 21.921], [1.791, 6.162, 25.529], [5.69, 10.014, 18.251], [7.044, 6.179, 25.543], [1.794, 2.664, 25.528], [1.634, 9.869, 18.36], [4.649, 4.423, 23.527], [0.647, 7.916, 25.106], [4.645, 0.92, 23.529], [0.646, 4.415, 25.105], [4.659, 0.618, 21.412], [0.901, 2.688, 21.664], [4.602, 2.675, 25.484], [6.299, 1.333, 20.531], [10.107, 0.872, 21.261], [1.403, 8.026, 19.335], [3.297, 8.115, 19.76], [7.499, 5.909, 20.152], [8.739, 6.019, 21.885], [10.237, 4.429, 21.35], [9.892, 0.93, 23.518], [3.691, 2.642, 21.853], [9.896, 7.924, 23.522], [4.649, 7.915, 23.532], [9.849, 9.679, 25.476], [5.896, 4.425, 25.117], [8.482, 6.179, 24.01], [7.631, 6.099, 18.141], [7.367, 7.927, 23.725], [7.045, 2.676, 25.537], [7.042, 9.676, 25.534], [7.744, 8.748, 17.519], [4.672, 4.609, 21.338], [8.161, 7.849, 20.142], [2.118, 0.915, 23.713], [9.85, 6.173, 25.483], [8.853, 2.661, 21.784], [8.48, 2.68, 24.006], [3.235, 9.666, 24.012], [8.7, 9.838, 21.87], [7.649, 2.685, 20.038], [3.902, 3.892, 19.612], [9.894, 4.427, 23.521], [2.122, 7.914, 23.72], [7.367, 4.432, 23.726], [2.118, 4.415, 23.715], [0.445, 9.364, 20.738], [9.852, 2.675, 25.478], [5.898, 7.922, 25.119], [3.235, 2.667, 24.007], [5.525, 7.72, 13.787], [7.288, 0.772, 16.169], [10.085, 5.454, 17.169], [6.287, 5.95, 13.988], [2.065, 8.064, 10.86], [4.975, 6.72, 12.192], [8.777, 0.982, 19.718], [5.22, 9.267, 12.816], [2.511, 4.075, 17.091], [3.47, 0.858, 19.796], [4.176, 0.111, 10.706], [10.283, 7.973, 18.009], [5.525, 1.799, 14.767], [0.484, 6.642, 20.683], [3.46, 8.495, 17.112], [5.632, 6.427, 20.677], [6.483, 9.798, 16.528], [2.353, 5.768, 15.106], [7.326, 9.829, 19.816], [8.951, 4.372, 19.828], [0.969, 4.5, 17.84], [4.928, 3.671, 17.62], [4.263, 2.003, 17.655], [4.67, 5.548, 17.553], [2.151, 1.013, 16.619], [8.881, 7.128, 17.262], [4.146, 7.552, 14.786], [9.88, 0.154, 16.9], [0.698, 0.903, 17.664]]}, "structure_after_r2SCAN": {"cell_angstrom": [10.5, 10.5, 31.0], "elements": "Si O O O O Si O Si O O O O O O O O Si O O O O Si Si O Si Si Si Si O O O O O O O O O Si O O O Si Si O O O Si O Si Si Si Si O O Si O O O O O O O Si Si O O Si Si O Si O O Hf O O O Hf O O Hf O Hf Hf Hf O O O Hf Hf Hf O O O O O O O O O O O Hf O Hf Hf O O O Hf Hf O Hf O Hf O O O O O Hf Hf O O O O O Hf O O O O Hf Hf O Hf O O O O O O O Hf Hf W O O O O O O O O O O O Lu O O O W O Lu O W W O O O W O O W", "tags": "11111001100110100000000001110111011111111100100110011011011010110000000121211111112121121212121212212222112111111121222221222111221221112222122211111111111111111111111111111", "positions_angstrom": [[1.55, 9.427, 11.571], [5.986, 4.103, 11.692], [8.47, 10.187, 13.31], [6.594, 8.323, 15.103], [2.63, 9.886, 12.667], [8.188, 0.898, 7.106], [1.486, 5.811, 5.457], [5.293, 5.086, 12.762], [8.661, 7.606, 12.98], [5.612, 6.841, 7.454], [10.018, 4.666, 8.716], [8.092, 3.375, 10.059], [9.692, 4.972, 13.454], [2.063, 1.444, 8.077], [8.689, 9.098, 10.75], [3.98, 1.221, 6.128], [5.26, 0.381, 6.699], [0.76, 6.857, 7.772], [5.217, 0.581, 8.3], [10.128, 4.132, 6.21], [8.543, 2.496, 7.433], [6.962, 6.324, 8.252], [1.515, 7.2, 6.366], [6.756, 0.891, 6.294], [4.861, 9.972, 9.408], [1.499, 6.525, 11.266], [9.401, 2.485, 10.536], [8.522, 1.315, 13.099], [9.312, 0.175, 6.132], [4.024, 4.343, 13.438], [8.032, 5.595, 11.519], [2.17, 5.947, 12.596], [3.102, 7.544, 6.58], [10.406, 6.569, 11.457], [7.213, 1.988, 13.663], [4.478, 1.157, 13.188], [6.254, 9.389, 9.998], [10.433, 3.538, 13.097], [1.453, -0.003, 10.365], [10.293, 1.739, 9.404], [6.46, 5.433, 9.503], [4.129, 10.387, 12.34], [1.259, 4.335, 6.17], [4.125, 8.691, 8.715], [1.749, 5.611, 9.97], [7.865, 5.227, 7.387], [2.407, 1.551, 6.447], [0.184, 9.274, 12.388], [9.203, 6.155, 12.439], [0.943, 5.465, 8.593], [9.067, 4.085, 7.465], [7.739, 9.162, 9.44], [9.783, 2.187, 13.717], [0.387, 9.993, 7.996], [9.094, 9.05, 12.325], [5.327, 3.261, 16.041], [1.448, 0.438, 5.751], [8.724, 1.373, 11.482], [0.813, 1.037, 19.575], [7.754, 7.709, 8.685], [10.367, 3.408, 11.468], [8.077, 10.421, 8.451], [7.166, 4.567, 10.661], [2.496, 4.858, 13.745], [0.643, 8.482, 5.814], [5.111, 9.277, 6.375], [0.287, 9.986, 6.373], [4.492, 8.036, 7.258], [2.027, 2.975, 5.713], [0.948, 0.635, 8.997], [1.867, 4.512, 7.674], [1.463, 3.619, 13.606], [8.538, 9.207, 24.12], [0.331, 2.489, 17.512], [4.657, 9.2, 25.606], [6.63, 3.706, 21.168], [3.652, 10.085, 17.8], [8.765, 6.753, 15.656], [4.865, 10.207, 15.992], [3.345, 6.313, 16.753], [6.473, 3.045, 18.556], [9.698, 7.544, 21.564], [0.703, 0.446, 25.217], [4.337, 7.448, 21.444], [7.423, 0.458, 23.837], [1.852, 6.04, 18.093], [5.724, 8.913, 21.15], [5.955, 0.453, 25.231], [2.451, 2.137, 20.315], [3.295, 5.691, 24.126], [3.381, 9.183, 22.107], [1.848, 9.193, 25.644], [1.152, 3.833, 19.728], [4.657, 5.695, 25.608], [3.446, 5.639, 22.051], [1.85, 5.691, 25.645], [5.747, 9.782, 18.302], [7.103, 5.707, 25.658], [1.852, 2.192, 25.644], [1.69, 9.52, 18.386], [4.707, 3.951, 23.643], [0.706, 7.444, 25.222], [4.704, 0.448, 23.645], [0.704, 3.944, 25.22], [4.668, 0.154, 21.52], [0.944, 2.225, 21.734], [4.66, 2.203, 25.6], [6.324, 0.884, 20.692], [10.133, 0.406, 21.318], [1.386, 7.685, 19.365], [3.258, 7.638, 19.88], [7.522, 5.477, 20.245], [8.806, 5.568, 21.982], [10.203, 3.896, 21.456], [9.95, 0.458, 23.633], [3.709, 2.186, 21.956], [9.955, 7.452, 23.638], [4.708, 7.443, 23.648], [9.908, 9.207, 25.591], [5.954, 3.953, 25.233], [8.541, 5.707, 24.126], [7.619, 5.72, 18.243], [7.426, 7.455, 23.84], [7.103, 2.204, 25.653], [7.1, 9.205, 25.65], [7.704, 8.392, 17.602], [4.719, 4.162, 21.477], [8.188, 7.412, 20.249], [2.177, 0.443, 23.829], [9.909, 5.702, 25.599], [8.888, 2.231, 21.88], [8.539, 2.208, 24.122], [3.293, 9.194, 24.127], [8.733, 9.394, 21.985], [7.625, 2.247, 20.141], [3.906, 3.526, 19.756], [9.952, 3.955, 23.637], [2.181, 7.442, 23.836], [7.425, 3.96, 23.842], [2.177, 3.943, 23.831], [0.442, 9.006, 20.802], [9.911, 2.203, 25.593], [5.956, 7.451, 25.235], [3.293, 2.195, 24.122], [5.449, 7.559, 13.768], [7.364, 0.427, 16.111], [10.072, 5.115, 17.353], [6.226, 5.791, 13.957], [2.017, 8.012, 10.951], [4.895, 6.588, 12.183], [8.777, 0.553, 19.817], [5.148, 9.13, 12.839], [2.621, 3.768, 17.258], [3.479, 0.421, 19.917], [4.164, 0.069, 10.724], [10.254, 7.658, 18.04], [5.629, 1.54, 14.814], [0.504, 6.33, 20.675], [3.665, 8.162, 17.246], [5.659, 5.968, 20.801], [6.507, 9.5, 16.566], [2.381, 5.498, 15.207], [7.327, 9.384, 19.866], [8.946, 3.916, 19.917], [1.016, 4.179, 17.928], [4.876, 3.352, 17.753], [4.177, 1.692, 17.847], [4.712, 5.237, 17.695], [2.175, 0.62, 16.6], [8.853, 6.761, 17.348], [4.086, 7.372, 14.791], [9.894, -0.178, 16.969], [0.743, 0.57, 17.681]]}, "run_times": ["melt and quench of 2 cells with the learned potential PET-MAD, 64 runs (173 atoms): 2,756 to 6,761 s each on 4 vCPUs (AMD EPYC, Intel Xeon).", "r²SCAN relaxation, 127 runs (173 atoms): 136 to 1,190 s each on 16 vCPUs (AMD EPYC, Intel Xeon).", "HSE06 single point, 4 runs (173 atoms): 491 to 932 s each on 16 vCPUs (AMD EPYC, Intel Xeon)."]}